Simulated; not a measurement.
{"series": "A molecule breaks one of a surface atom's bonds (the proton's relay: none; the surface: α-quartz SiO₂(0001) with 9.7 geminal silanols per nm²; the site: 1; the bond: to *O (a back bond); the atom's end groups: Cl₂; the atom's bonds to the solid: 2)", "what_changes": "the etchant", "about": "These values are gathered from the members' own records, and the series may have further members that aren't given here. A pair of members is compared in the methods that have both. The methods disagree on it if two put it in opposite orders, each by more than any stated margin, and it's otherwise too close to tell if one is within that margin. Signs are counted likewise. A percentage is null where the mean size is within the margin. Agreement between methods doesn't show that they're right.", "quantities": [{"quantity": "the barrier from the lowest earlier minimum on the surface to the saddle, in eV", "methods_and_checks": ["Plane-wave PAW DFT on slabs in VASP 6.6.1, with no zero-point terms. A learned potential proposed the structures, r²SCAN+rVV10 converged them, and any other method is a single point on those. Where 17 saddles from the same search were set against experiments, mostly for small molecules on silicon and metals, r²SCAN+rVV10's energy from the gas was off by 0.38 eV on average (70% of their mean size), and too low in 16. Against seven measured activation energies of eliminations from silanes, halodisilanes and germanes in the gas, r²SCAN+rVV10 with zero-point terms was off by 0.18 eV on average (8%), and missed our mark on the changes between like reactions (0.28 eV off, or about 100% of their mean size). On those molecules ωB97M-V (7%) and CCSD(T) (5%) met our marks. The highest step of one atom's removal didn't predict the measured activation energies of eight whole etches of Si and SiO₂, and missed our mark. Three of those, all by halogens or their atoms, had a stage for which no path to a stable product was found, and the other five were off by 0.8 eV on average (about 80%). These checks, and any counts of repeated searches, are from calculations in our DFT code, another code. The quickest 26 of 28 steps that were searched afresh in both codes had the same sort of outcome, though in one a search found only a part of the path. Their r²SCAN+rVV10 barriers and other energies differed by a mean 0.018 eV (under 2%), and by at most 0.05 eV but for two reaction energies (0.13 and 0.28 eV), whose searches probably found different products. The other 2 weren't compared. RPBE has no dispersion term, so can put a state that dispersion binds, as it does a large adsorbed molecule, far too high. The methods' agreement is therefore also counted without it. A value “on a cluster” is a hybrid's on the slab, corrected to the named method on a cluster that is cut from it, and so isn't independent of that hybrid's."], "members": [{"member": "Cl₂", "note": "Its own record lists a doubt.", "r²SCAN+rVV10": 2.63, "CCSD(T) on a cluster": 3.26, "HSE06-D3(BJ)": 2.89, "rev-vdW-DF2": 2.43, "RPBE": 2.81, "ωB97M-V on a cluster": 3.22}, {"member": "HCl", "r²SCAN+rVV10": 1.78, "HSE06-D3(BJ)": 1.81, "rev-vdW-DF2": 1.7, "RPBE": 2.02}, {"member": "HF", "r²SCAN+rVV10": 1.59, "CCSD(T) on a cluster": 1.87, "HSE06-D3(BJ)": 1.75, "rev-vdW-DF2": 1.56, "RPBE": 1.78, "ωB97M-V on a cluster": 1.75}], "agreement": {"margin": 0.03, "all methods but CCSD(T) on a cluster and RPBE and ωB97M-V on a cluster": {"on_each_member's_sign": {"agree": 3, "disagree": 0}, "on_each_pair's_order": {"agree": 3, "disagree": 0}}, "all methods": {"on_each_member's_sign": {"agree": 3, "disagree": 0}, "on_each_pair's_order": {"agree": 3, "disagree": 0}}, "HSE06-D3(BJ) against r²SCAN+rVV10": {"on_each_member's_sign": {"agree": 3, "disagree": 0}, "on_each_pair's_order": {"agree": 3, "disagree": 0}, "mean_difference": 0.15, "mean_absolute_difference_as_percent_of_the_mean_size": 7.5, "mean_absolute_difference_in_changes_between_members_as_percent_of_their_mean_size": 22.1}, "rev-vdW-DF2 against r²SCAN+rVV10": {"on_each_member's_sign": {"agree": 3, "disagree": 0}, "on_each_pair's_order": {"agree": 3, "disagree": 0}, "mean_difference": -0.103, "mean_absolute_difference_as_percent_of_the_mean_size": 5.2, "mean_absolute_difference_in_changes_between_members_as_percent_of_their_mean_size": 16.3}, "RPBE against r²SCAN+rVV10": {"on_each_member's_sign": {"agree": 3, "disagree": 0}, "on_each_pair's_order": {"agree": 3, "disagree": 0}, "mean_difference": 0.203, "mean_absolute_difference_as_percent_of_the_mean_size": 10.2, "mean_absolute_difference_in_changes_between_members_as_percent_of_their_mean_size": 5.8}, "CCSD(T) on a cluster against r²SCAN+rVV10": {"on_each_member's_sign": {"agree": 2, "disagree": 0}, "on_each_pair's_order": {"agree": 1, "disagree": 0}, "mean_difference": 0.455, "mean_absolute_difference_as_percent_of_the_mean_size": 21.6, "mean_absolute_difference_in_changes_between_members_as_percent_of_their_mean_size": 33.7}, "ωB97M-V on a cluster against r²SCAN+rVV10": {"on_each_member's_sign": {"agree": 2, "disagree": 0}, "on_each_pair's_order": {"agree": 1, "disagree": 0}, "mean_difference": 0.375, "mean_absolute_difference_as_percent_of_the_mean_size": 17.8, "mean_absolute_difference_in_changes_between_members_as_percent_of_their_mean_size": 41.3}}}, {"quantity": "the largest rise on the whole way from the reactants to the products, any desorption included, in eV", "methods_and_checks": ["Plane-wave PAW DFT on slabs in VASP 6.6.1, with no zero-point terms. A learned potential proposed the structures, r²SCAN+rVV10 converged them, and any other method is a single point on those. Where 17 saddles from the same search were set against experiments, mostly for small molecules on silicon and metals, r²SCAN+rVV10's energy from the gas was off by 0.38 eV on average (70% of their mean size), and too low in 16. Against seven measured activation energies of eliminations from silanes, halodisilanes and germanes in the gas, r²SCAN+rVV10 with zero-point terms was off by 0.18 eV on average (8%), and missed our mark on the changes between like reactions (0.28 eV off, or about 100% of their mean size). On those molecules ωB97M-V (7%) and CCSD(T) (5%) met our marks. The highest step of one atom's removal didn't predict the measured activation energies of eight whole etches of Si and SiO₂, and missed our mark. Three of those, all by halogens or their atoms, had a stage for which no path to a stable product was found, and the other five were off by 0.8 eV on average (about 80%). These checks, and any counts of repeated searches, are from calculations in our DFT code, another code. The quickest 26 of 28 steps that were searched afresh in both codes had the same sort of outcome, though in one a search found only a part of the path. Their r²SCAN+rVV10 barriers and other energies differed by a mean 0.018 eV (under 2%), and by at most 0.05 eV but for two reaction energies (0.13 and 0.28 eV), whose searches probably found different products. The other 2 weren't compared. RPBE has no dispersion term, so can put a state that dispersion binds, as it does a large adsorbed molecule, far too high. The methods' agreement is therefore also counted without it. A value “on a cluster” is a hybrid's on the slab, corrected to the named method on a cluster that is cut from it, and so isn't independent of that hybrid's."], "members": [{"member": "Cl₂", "note": "Its own record lists a doubt.", "r²SCAN+rVV10": 2.63, "CCSD(T) on a cluster": 3.26, "HSE06-D3(BJ)": 2.89, "rev-vdW-DF2": 2.43, "RPBE": 2.98, "ωB97M-V on a cluster": 3.22}, {"member": "HCl", "r²SCAN+rVV10": 1.78, "HSE06-D3(BJ)": 1.81, "rev-vdW-DF2": 1.7, "RPBE": 2.02}, {"member": "HF", "r²SCAN+rVV10": 1.59, "CCSD(T) on a cluster": 1.87, "HSE06-D3(BJ)": 1.75, "rev-vdW-DF2": 1.56, "RPBE": 1.78, "ωB97M-V on a cluster": 1.75}], "agreement": {"margin": 0.03, "all methods but CCSD(T) on a cluster and RPBE and ωB97M-V on a cluster": {"on_each_member's_sign": {"agree": 3, "disagree": 0}, "on_each_pair's_order": {"agree": 3, "disagree": 0}}, "all methods": {"on_each_member's_sign": {"agree": 3, "disagree": 0}, "on_each_pair's_order": {"agree": 3, "disagree": 0}}, "HSE06-D3(BJ) against r²SCAN+rVV10": {"on_each_member's_sign": {"agree": 3, "disagree": 0}, "on_each_pair's_order": {"agree": 3, "disagree": 0}, "mean_difference": 0.15, "mean_absolute_difference_as_percent_of_the_mean_size": 7.5, "mean_absolute_difference_in_changes_between_members_as_percent_of_their_mean_size": 22.1}, "rev-vdW-DF2 against r²SCAN+rVV10": {"on_each_member's_sign": {"agree": 3, "disagree": 0}, "on_each_pair's_order": {"agree": 3, "disagree": 0}, "mean_difference": -0.103, "mean_absolute_difference_as_percent_of_the_mean_size": 5.2, "mean_absolute_difference_in_changes_between_members_as_percent_of_their_mean_size": 16.3}, "RPBE against r²SCAN+rVV10": {"on_each_member's_sign": {"agree": 3, "disagree": 0}, "on_each_pair's_order": {"agree": 3, "disagree": 0}, "mean_difference": 0.26, "mean_absolute_difference_as_percent_of_the_mean_size": 13.0, "mean_absolute_difference_in_changes_between_members_as_percent_of_their_mean_size": 15.4}, "CCSD(T) on a cluster against r²SCAN+rVV10": {"on_each_member's_sign": {"agree": 2, "disagree": 0}, "on_each_pair's_order": {"agree": 1, "disagree": 0}, "mean_difference": 0.455, "mean_absolute_difference_as_percent_of_the_mean_size": 21.6, "mean_absolute_difference_in_changes_between_members_as_percent_of_their_mean_size": 33.7}, "ωB97M-V on a cluster against r²SCAN+rVV10": {"on_each_member's_sign": {"agree": 2, "disagree": 0}, "on_each_pair's_order": {"agree": 1, "disagree": 0}, "mean_difference": 0.375, "mean_absolute_difference_as_percent_of_the_mean_size": 17.8, "mean_absolute_difference_in_changes_between_members_as_percent_of_their_mean_size": 41.3}}}, {"quantity": "the saddle's energy from the gas, in eV", "methods_and_checks": ["Plane-wave PAW DFT on slabs in VASP 6.6.1, with no zero-point terms. A learned potential proposed the structures, r²SCAN+rVV10 converged them, and any other method is a single point on those. Where 17 saddles from the same search were set against experiments, mostly for small molecules on silicon and metals, r²SCAN+rVV10's energy from the gas was off by 0.38 eV on average (70% of their mean size), and too low in 16. Against seven measured activation energies of eliminations from silanes, halodisilanes and germanes in the gas, r²SCAN+rVV10 with zero-point terms was off by 0.18 eV on average (8%), and missed our mark on the changes between like reactions (0.28 eV off, or about 100% of their mean size). On those molecules ωB97M-V (7%) and CCSD(T) (5%) met our marks. The highest step of one atom's removal didn't predict the measured activation energies of eight whole etches of Si and SiO₂, and missed our mark. Three of those, all by halogens or their atoms, had a stage for which no path to a stable product was found, and the other five were off by 0.8 eV on average (about 80%). These checks, and any counts of repeated searches, are from calculations in our DFT code, another code. The quickest 26 of 28 steps that were searched afresh in both codes had the same sort of outcome, though in one a search found only a part of the path. Their r²SCAN+rVV10 barriers and other energies differed by a mean 0.018 eV (under 2%), and by at most 0.05 eV but for two reaction energies (0.13 and 0.28 eV), whose searches probably found different products. The other 2 weren't compared. RPBE has no dispersion term, so can put a state that dispersion binds, as it does a large adsorbed molecule, far too high. The methods' agreement is therefore also counted without it. A value “on a cluster” is a hybrid's on the slab, corrected to the named method on a cluster that is cut from it, and so isn't independent of that hybrid's."], "members": [{"member": "Cl₂", "note": "Its own record lists a doubt.", "r²SCAN+rVV10": 2.32, "CCSD(T) on a cluster": 3.02, "HSE06-D3(BJ)": 2.63, "rev-vdW-DF2": 2.17, "RPBE": 2.98, "ωB97M-V on a cluster": 2.96}, {"member": "HCl", "r²SCAN+rVV10": 1.37, "CCSD(T) on a cluster": 1.64, "HSE06-D3(BJ)": 1.45, "rev-vdW-DF2": 1.35, "RPBE": 2.03, "ωB97M-V on a cluster": 1.5}, {"member": "HF", "r²SCAN+rVV10": 1.02, "CCSD(T) on a cluster": 1.34, "HSE06-D3(BJ)": 1.21, "rev-vdW-DF2": 1.02, "RPBE": 1.5, "ωB97M-V on a cluster": 1.2}], "agreement": {"margin": 0.03, "all methods but CCSD(T) on a cluster and RPBE and ωB97M-V on a cluster": {"on_each_member's_sign": {"agree": 3, "disagree": 0}, "on_each_pair's_order": {"agree": 3, "disagree": 0}}, "all methods": {"on_each_member's_sign": {"agree": 3, "disagree": 0}, "on_each_pair's_order": {"agree": 3, "disagree": 0}}, "HSE06-D3(BJ) against r²SCAN+rVV10": {"on_each_member's_sign": {"agree": 3, "disagree": 0}, "on_each_pair's_order": {"agree": 3, "disagree": 0}, "mean_difference": 0.193, "mean_absolute_difference_as_percent_of_the_mean_size": 12.3, "mean_absolute_difference_in_changes_between_members_as_percent_of_their_mean_size": 17.7}, "rev-vdW-DF2 against r²SCAN+rVV10": {"on_each_member's_sign": {"agree": 3, "disagree": 0}, "on_each_pair's_order": {"agree": 3, "disagree": 0}, "mean_difference": -0.0567, "mean_absolute_difference_as_percent_of_the_mean_size": 3.6, "mean_absolute_difference_in_changes_between_members_as_percent_of_their_mean_size": 11.5}, "CCSD(T) on a cluster against r²SCAN+rVV10": {"on_each_member's_sign": {"agree": 3, "disagree": 0}, "on_each_pair's_order": {"agree": 3, "disagree": 0}, "mean_difference": 0.43, "mean_absolute_difference_as_percent_of_the_mean_size": 27.4, "mean_absolute_difference_in_changes_between_members_as_percent_of_their_mean_size": 33.1}, "RPBE against r²SCAN+rVV10": {"on_each_member's_sign": {"agree": 3, "disagree": 0}, "on_each_pair's_order": {"agree": 3, "disagree": 0}, "mean_difference": 0.6, "mean_absolute_difference_as_percent_of_the_mean_size": 38.2, "mean_absolute_difference_in_changes_between_members_as_percent_of_their_mean_size": 13.8}, "ωB97M-V on a cluster against r²SCAN+rVV10": {"on_each_member's_sign": {"agree": 3, "disagree": 0}, "on_each_pair's_order": {"agree": 3, "disagree": 0}, "mean_difference": 0.317, "mean_absolute_difference_as_percent_of_the_mean_size": 20.2, "mean_absolute_difference_in_changes_between_members_as_percent_of_their_mean_size": 39.2}}}, {"quantity": "the adsorption energy, in eV", "methods_and_checks": ["Plane-wave PAW DFT on slabs in VASP 6.6.1, with no zero-point terms. A learned potential proposed the structures, r²SCAN+rVV10 converged them, and any other method is a single point on those. Where 17 saddles from the same search were set against experiments, mostly for small molecules on silicon and metals, r²SCAN+rVV10's energy from the gas was off by 0.38 eV on average (70% of their mean size), and too low in 16. Against seven measured activation energies of eliminations from silanes, halodisilanes and germanes in the gas, r²SCAN+rVV10 with zero-point terms was off by 0.18 eV on average (8%), and missed our mark on the changes between like reactions (0.28 eV off, or about 100% of their mean size). On those molecules ωB97M-V (7%) and CCSD(T) (5%) met our marks. The highest step of one atom's removal didn't predict the measured activation energies of eight whole etches of Si and SiO₂, and missed our mark. Three of those, all by halogens or their atoms, had a stage for which no path to a stable product was found, and the other five were off by 0.8 eV on average (about 80%). These checks, and any counts of repeated searches, are from calculations in our DFT code, another code. The quickest 26 of 28 steps that were searched afresh in both codes had the same sort of outcome, though in one a search found only a part of the path. Their r²SCAN+rVV10 barriers and other energies differed by a mean 0.018 eV (under 2%), and by at most 0.05 eV but for two reaction energies (0.13 and 0.28 eV), whose searches probably found different products. The other 2 weren't compared. RPBE has no dispersion term, so can put a state that dispersion binds, as it does a large adsorbed molecule, far too high. The methods' agreement is therefore also counted without it. A value “on a cluster” is a hybrid's on the slab, corrected to the named method on a cluster that is cut from it, and so isn't independent of that hybrid's."], "members": [{"member": "Cl₂", "note": "Its own record lists a doubt.", "r²SCAN+rVV10": -0.31, "CCSD(T) on a cluster": -0.24, "HSE06-D3(BJ)": -0.26, "rev-vdW-DF2": -0.26, "RPBE": 0.17, "ωB97M-V on a cluster": -0.26}, {"member": "HCl", "r²SCAN+rVV10": -0.41, "HSE06-D3(BJ)": -0.36, "rev-vdW-DF2": -0.34, "RPBE": 0.01}, {"member": "HF", "r²SCAN+rVV10": -0.57, "CCSD(T) on a cluster": -0.53, "HSE06-D3(BJ)": -0.54, "rev-vdW-DF2": -0.53, "RPBE": -0.29, "ωB97M-V on a cluster": -0.55}], "agreement": {"margin": 0.03, "all methods but CCSD(T) on a cluster and RPBE and ωB97M-V on a cluster": {"on_each_member's_sign": {"agree": 3, "disagree": 0}, "on_each_pair's_order": {"agree": 3, "disagree": 0}}, "all methods": {"on_each_member's_sign": {"agree": 1, "disagree": 1, "too_close_to_tell": 1}, "on_each_pair's_order": {"agree": 3, "disagree": 0}}, "HSE06-D3(BJ) against r²SCAN+rVV10": {"on_each_member's_sign": {"agree": 3, "disagree": 0}, "on_each_pair's_order": {"agree": 3, "disagree": 0}, "mean_difference": 0.0433, "mean_absolute_difference_as_percent_of_the_mean_size": 10.1, "mean_absolute_difference_in_changes_between_members_as_percent_of_their_mean_size": 7.7}, "rev-vdW-DF2 against r²SCAN+rVV10": {"on_each_member's_sign": {"agree": 3, "disagree": 0}, "on_each_pair's_order": {"agree": 3, "disagree": 0}, "mean_difference": 0.0533, "mean_absolute_difference_as_percent_of_the_mean_size": 12.4, "mean_absolute_difference_in_changes_between_members_as_percent_of_their_mean_size": 11.5}, "RPBE against r²SCAN+rVV10": {"on_each_member's_sign": {"agree": 1, "disagree": 1, "too_close_to_tell": 1}, "on_each_pair's_order": {"agree": 3, "disagree": 0}, "mean_difference": 0.393, "mean_absolute_difference_as_percent_of_the_mean_size": 91.5, "mean_absolute_difference_in_changes_between_members_as_percent_of_their_mean_size": 76.9}, "CCSD(T) on a cluster against r²SCAN+rVV10": {"on_each_member's_sign": {"agree": 2, "disagree": 0}, "on_each_pair's_order": {"agree": 1, "disagree": 0}, "mean_difference": 0.055, "mean_absolute_difference_as_percent_of_the_mean_size": 12.5, "mean_absolute_difference_in_changes_between_members_as_percent_of_their_mean_size": 11.5}, "ωB97M-V on a cluster against r²SCAN+rVV10": {"on_each_member's_sign": {"agree": 2, "disagree": 0}, "on_each_pair's_order": {"agree": 1, "disagree": 0}, "mean_difference": 0.035, "mean_absolute_difference_as_percent_of_the_mean_size": 8.0, "mean_absolute_difference_in_changes_between_members_as_percent_of_their_mean_size": 11.5}}}, {"quantity": "the reaction energy, in eV", "methods_and_checks": ["Plane-wave PAW DFT on slabs in VASP 6.6.1, with no zero-point terms. A learned potential proposed the structures, r²SCAN+rVV10 converged them, and any other method is a single point on those. Where 17 saddles from the same search were set against experiments, mostly for small molecules on silicon and metals, r²SCAN+rVV10's energy from the gas was off by 0.38 eV on average (70% of their mean size), and too low in 16. Against seven measured activation energies of eliminations from silanes, halodisilanes and germanes in the gas, r²SCAN+rVV10 with zero-point terms was off by 0.18 eV on average (8%), and missed our mark on the changes between like reactions (0.28 eV off, or about 100% of their mean size). On those molecules ωB97M-V (7%) and CCSD(T) (5%) met our marks. The highest step of one atom's removal didn't predict the measured activation energies of eight whole etches of Si and SiO₂, and missed our mark. Three of those, all by halogens or their atoms, had a stage for which no path to a stable product was found, and the other five were off by 0.8 eV on average (about 80%). These checks, and any counts of repeated searches, are from calculations in our DFT code, another code. The quickest 26 of 28 steps that were searched afresh in both codes had the same sort of outcome, though in one a search found only a part of the path. Their r²SCAN+rVV10 barriers and other energies differed by a mean 0.018 eV (under 2%), and by at most 0.05 eV but for two reaction energies (0.13 and 0.28 eV), whose searches probably found different products. The other 2 weren't compared. RPBE has no dispersion term, so can put a state that dispersion binds, as it does a large adsorbed molecule, far too high. The methods' agreement is therefore also counted without it. A value “on a cluster” is a hybrid's on the slab, corrected to the named method on a cluster that is cut from it, and so isn't independent of that hybrid's."], "members": [{"member": "Cl₂", "note": "Its own record lists a doubt.", "r²SCAN+rVV10": 2.07, "CCSD(T) on a cluster": 2.47, "HSE06-D3(BJ)": 2.22, "rev-vdW-DF2": 2.01, "RPBE": 2.84, "ωB97M-V on a cluster": 2.33}, {"member": "HCl", "note": "It's to the lowest product found, which is at another bond or site than the path. The path's own is +0.86 eV in r²SCAN+rVV10.", "r²SCAN+rVV10": 0.15, "HSE06-D3(BJ)": 0.22, "rev-vdW-DF2": 0.21, "RPBE": 0.59}, {"member": "HF", "note": "It's to the lowest product found, which is at another bond or site than the path. The path's own is -0.01 eV in r²SCAN+rVV10.", "r²SCAN+rVV10": -0.58, "HSE06-D3(BJ)": -0.36, "rev-vdW-DF2": -0.41, "RPBE": -0.22}], "agreement": {"margin": 0.03, "all methods but CCSD(T) on a cluster and RPBE and ωB97M-V on a cluster": {"on_each_member's_sign": {"agree": 3, "disagree": 0}, "on_each_pair's_order": {"agree": 3, "disagree": 0}}, "all methods": {"on_each_member's_sign": {"agree": 3, "disagree": 0}, "on_each_pair's_order": {"agree": 3, "disagree": 0}}, "HSE06-D3(BJ) against r²SCAN+rVV10": {"on_each_member's_sign": {"agree": 3, "disagree": 0}, "on_each_pair's_order": {"agree": 3, "disagree": 0}, "mean_difference": 0.147, "mean_absolute_difference_as_percent_of_the_mean_size": 15.7, "mean_absolute_difference_in_changes_between_members_as_percent_of_their_mean_size": 5.7}, "rev-vdW-DF2 against r²SCAN+rVV10": {"on_each_member's_sign": {"agree": 3, "disagree": 0}, "on_each_pair's_order": {"agree": 3, "disagree": 0}, "mean_difference": 0.0567, "mean_absolute_difference_as_percent_of_the_mean_size": 10.4, "mean_absolute_difference_in_changes_between_members_as_percent_of_their_mean_size": 8.7}, "RPBE against r²SCAN+rVV10": {"on_each_member's_sign": {"agree": 3, "disagree": 0}, "on_each_pair's_order": {"agree": 3, "disagree": 0}, "mean_difference": 0.523, "mean_absolute_difference_as_percent_of_the_mean_size": 56.1, "mean_absolute_difference_in_changes_between_members_as_percent_of_their_mean_size": 15.5}}}]}